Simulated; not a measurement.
{"subject": "A step of wet etching: the Si–O bond of Si(OH)₃–OSiH₃, attacked in water by OH⁻, with 6 further water molecules", "context": "The cluster is a free molecule that stands for one site of SiO₂, with no lattice to hold it. The etchant is met in TMAH, KOH and ammonia baths. Clusters and etchants are crossed systematically, so this needn't be a workable etch, and one step's rate isn't a film's etch rate.", "cluster_smiles": "O[Si:1](O)(O)[O:2][SiH3]", "etchant_smiles": "[OH-:3]", "numbered_atoms": "1 is the centre, 2 leaves it, and 3 or an atom like it attacks. Protons on N, O, S and halogens are free to move, so the names are of the starting forms.", "total_charge": -1, "method": {"search": "A learned potential (OrbMol-v2), with a correction for the solvent that we fitted to DFT, searched at random for the complexes, intermediates and saddles, with protons passing directly or by way of the other molecules. It kept only paths on which the named etchant breaks the named bond, though a water may bind the centre too, and which leave the cluster's other bonds whole. So an attack by another of the molecules, on another bond or on a capping group may be faster. Most of that search ran on a quicker network that we taught to copy the potential, which then refined the lowest. All structures are closed shells, so no path by way of radicals, or of the solid's own electrons and holes, was searched.", "structures_and_vibrations": "B3LYP-D4 in PySCF, in a C-PCM continuum of water with SMD's radii (but at least 2 Å for metals), then converged the lowest candidates, followed each saddle downhill to both its ends by relaxations in short steps, and gave the vibrations, by differences of its forces. Its basis is def2-SVP on H to F, and def2-TZVP on heavier atoms without the main groups' f functions, with diffuse functions on N, chalcogens and halogens. Every structure, vibration and energy here is from DFT or beyond. ", "energies": "Final energies are single points by PySCF, in the def2-TZVPD basis with density fitting, in SMD's continuum of water at 25 °C, with SMD18's radii for Br and I and at least 2 Å for each metal. Elements past Kr have def2's scalar-relativistic core potentials, and there is no other relativity, no spin–orbit coupling and no counterpoise correction. The second continuum is C-PCM, with 1.2 times the van der Waals radii (1.32 Å for H, and at least 2.4 Å for metals) and no surface tensions. The values in a vacuum are on the same structures. There most ions with two or more negative charges don't bind their last electrons, which only the basis holds in. CCSD(T) is a composite estimate of its basis limit in a vacuum, with ωB97M-V's solvation energy added: Hartree–Fock in quadruple zeta, MP2's correlation extrapolated from triple and quadruple zeta (both by PySCF), and Psi4's DLPNO-CCSD(T) less its local MP2 in triple zeta, with its normal cut-offs, but for a tight one on pairs and looser ones on triples. The bases are jun-cc-pV(n+d)Z for H, B to F and Al to Cl, cc-pwCVnZ for the d block, and aug-cc-pwCVnZ less its highest diffuse shell for the heavier p block, with core potentials from Cu on. The d block's outer cores and the heavier p block's d shells are correlated, and other cores are frozen. On 14 small reactions of ours, the local approximation was 0.014 eV (0.6% of their mean size) from canonical CCSD(T) on average, and at most 0.04 eV (3%), and bound every complex a little too weakly.", "charges_and_bond_orders": "Charges, Wiberg's bond orders (both in intrinsic atomic orbitals) and frontier levels are ωB97M-V's in SMD. Atoms are numbered by their lines in that point's own structure, and angles are in degrees.", "free_energies": "A free energy adds to each method's energy the zero-point and thermal terms of a rigid rotor and harmonic oscillator, with Grimme's free-rotor entropy for soft modes, at 1 mol/L. Each state is the lowest arrangement that was found for it, with no symmetry number or entropy of conformers, so values are for one bond. Changes of conformer and of hydrogen bonds, the moves of protons away from an intermediate's centre or within the reactants' and products' complexes, and a metal's uptake of water are all taken to be fast.", "barriers_and_rates": "The barrier is the largest rise in free energy along the path, from the separate reactants, their complex, or any intermediate that is reached before that rise's top. B3LYP-D4, with estimated thermal terms, judges which minima off the path are so reached. But where such a minimum seemed deep enough to raise the barrier, and its way in lay within about 30 kJ/mol of that top, ωB97M-V at 25 °C settles it for all methods. Every method's barrier is along the path that is lowest by ωB97M-V, which needn't be its own lowest. Rates are Eyring's, with no tunnelling or recrossing. The continuum is that of pure water at 25 °C at every temperature, which is a rough stand-in for a hot or concentrated bath, and its own entropy is counted in the energy. Bringing molecules together costs a gas's entropy here, so a barrier from the separate reactants probably grows too fast with temperature, by roughly 15 kJ/mol in 100 K, and these rates give no reliable activation energy."}, "known_errors": "These calculations missed their check against measurements, in every method. On 31 measured rates of molecules in water, ωB97M-V's barriers are 13 kJ/mol (17%) off on average, which is over a hundredfold in rate. It orders 49 of 53 clearly different pairs of molecules' rates rightly, but its differences are about as far off as the measured ones are large. Against 19 etch rates of Si, Ge and their compounds, each taken as one site's barrier, it's 27 kJ/mol (30%) off, and orders only 16 of 21 clear pairs rightly, so it doesn't predict selectivities. Its 22 activation energies are 30 kJ/mol (51%) too low on average. No molecule tested an oxidation, fluoride's attack on Si, or any bond of Si or Ge but Si–O, and nothing tested HfO₂, ZrO₂, a low-k film or any III–V compound but AlN. For Si–O bonds, ωB97M-V's barriers are 13 kJ/mol (19%) too high on average for four methylsiloxanes with H₃O⁺ and OH⁻, but 30 (30%) too low against six etch rates of silica. Water's own path also runs in such a bath, so a barrier above water's doesn't mean that this etchant slows the step. In our own tests, three new searches in place of the one, with an earlier and less thorough way of following them up, moved 102 barriers by 4 kJ/mol (6%) on average, 13 of them by over 10, and by at most 26. Converging and vibrating the structures again in a triple-zeta basis on every atom moved 21 smaller cases' barriers by 1.2 kJ/mol (1.4%) on average, and by at most 4. The forces leave out the grid's response. Adding it, on a finer grid, moved 34 structures' free energies by 0.3 kJ/mol on average (0.4% of a typical barrier), and by at most 3.", "separate_reactants": {"about": "The zero of every level is the cluster alone at 1 mol/L, and the etchant together with its waters at 1 mol/L, each in the continuum. The etchant's waters are arranged as in a further search, for forms with fewer hydrogen bonds, whose softer vibrations lower the free energy. ", "cluster": {"centre": "Si2", "centre's_charge": 1.97, "centre's_neighbours": [{"atoms": "Si2–O5", "group": "O(Si), which leaves", "length_ang": 1.618, "bond_order": 0.72, "charge": -1.03, "hydrogen_bonds_accepted": 0}, {"atoms": "Si2–O1", "group": "OH", "length_ang": 1.633, "bond_order": 0.75, "charge": -0.91, "hydrogen_bonds_accepted": 0, "angle_from_the_leaving_atom": 112}, {"atoms": "Si2–O3", "group": "OH", "length_ang": 1.638, "bond_order": 0.75, "charge": -0.92, "hydrogen_bonds_accepted": 0, "angle_from_the_leaving_atom": 105}, {"atoms": "Si2–O4", "group": "OH", "length_ang": 1.633, "bond_order": 0.75, "charge": -0.91, "hydrogen_bonds_accepted": 0, "angle_from_the_leaving_atom": 112}], "highest_filled_eV": -11.136, "lowest_empty_eV": 0.59}, "etchant_with_its_waters": {"molecules": "OH⁻ + 6 H₂O", "highest_filled_eV": -10.06}}, "mechanism": "associative: the centre takes a new group, and the bond breaks afterwards", "lowest_path_found": [{"point": "the reactants' complex", "molecules": "Si₂H₅O₄⁻ + 7 H₂O", "free_energy_at_25_C_kJ_per_mol": {"ωB97M-V": -13.0, "PBE0-D3(BJ)": -15.6, "r²SCAN-D4": -18.1, "LC-ωPBE-D3(BJ)": -7.2, "ωB97M-V in C-PCM": -18.4}, "energy_without_thermal_terms_by_ωB97M-V_kJ_per_mol": -99.5, "centre": "Si2", "centre's_charge": 1.87, "centre's_neighbours": [{"atoms": "Si2–O5", "group": "O(Si), which leaves", "length_ang": 1.642, "bond_order": 0.69, "charge": -1.02, "hydrogen_bonds_accepted": 0}, {"atoms": "Si2–O1", "group": "OH", "length_ang": 1.66, "bond_order": 0.7, "charge": -0.92, "hydrogen_bonds_accepted": 1, "angle_from_the_leaving_atom": 104}, {"atoms": "Si2–O3", "group": "O", "length_ang": 1.596, "bond_order": 0.9, "charge": -1.04, "hydrogen_bonds_accepted": 3, "angle_from_the_leaving_atom": 113}, {"atoms": "Si2–O4", "group": "OH", "length_ang": 1.652, "bond_order": 0.73, "charge": -0.94, "hydrogen_bonds_accepted": 0, "angle_from_the_leaving_atom": 104}]}, {"point": "saddle 1", "what": "Between the two ends of its descents, Si2–O7 forms and H15 moves from O7 to O3.", "unstable_mode_per_cm": "203i", "that_mode_mostly_changes": ["Si2–O7"], "free_energy_at_25_C_kJ_per_mol": {"ωB97M-V": 43.0, "PBE0-D3(BJ)": 44.5, "r²SCAN-D4": 38.1, "LC-ωPBE-D3(BJ)": 52.9, "ωB97M-V in C-PCM": 37.7}, "energy_without_thermal_terms_by_ωB97M-V_kJ_per_mol": -49.3, "centre": "Si2", "centre's_charge": 1.89, "centre's_neighbours": [{"atoms": "Si2–O5", "group": "O(Si), which leaves", "length_ang": 1.667, "bond_order": 0.65, "charge": -1.03, "hydrogen_bonds_accepted": 0}, {"atoms": "Si2–O1", "group": "OH", "length_ang": 1.652, "bond_order": 0.74, "charge": -0.91, "hydrogen_bonds_accepted": 0, "angle_from_the_leaving_atom": 99}, {"atoms": "Si2–O3", "group": "OH", "length_ang": 1.663, "bond_order": 0.7, "charge": -0.89, "hydrogen_bonds_accepted": 1, "angle_from_the_leaving_atom": 98}, {"atoms": "Si2–O4", "group": "OH", "length_ang": 1.647, "bond_order": 0.72, "charge": -0.89, "hydrogen_bonds_accepted": 1, "angle_from_the_leaving_atom": 99}, {"atoms": "Si2–O7", "group": "OH", "length_ang": 2.369, "bond_order": 0.23, "charge": -0.93, "hydrogen_bonds_accepted": 2, "angle_from_the_leaving_atom": 176}]}, {"point": "intermediate 1", "what": "an adduct", "molecules": "Si₂H₇O₅⁻ + 6 H₂O", "free_energy_at_25_C_kJ_per_mol": {"ωB97M-V": 7.6, "PBE0-D3(BJ)": 13.6, "r²SCAN-D4": 6.6, "LC-ωPBE-D3(BJ)": 16.8, "ωB97M-V in C-PCM": 1.7}, "energy_without_thermal_terms_by_ωB97M-V_kJ_per_mol": -92.5, "centre": "Si2", "centre's_charge": 1.85, "centre's_neighbours": [{"atoms": "Si2–O5", "group": "O(Si), which leaves", "length_ang": 1.79, "bond_order": 0.51, "charge": -1.02, "hydrogen_bonds_accepted": 1}, {"atoms": "Si2–O1", "group": "OH", "length_ang": 1.69, "bond_order": 0.68, "charge": -0.91, "hydrogen_bonds_accepted": 0, "angle_from_the_leaving_atom": 89}, {"atoms": "Si2–O3", "group": "OH", "length_ang": 1.69, "bond_order": 0.67, "charge": -0.89, "hydrogen_bonds_accepted": 1, "angle_from_the_leaving_atom": 91}, {"atoms": "Si2–O4", "group": "OH", "length_ang": 1.698, "bond_order": 0.65, "charge": -0.88, "hydrogen_bonds_accepted": 1, "angle_from_the_leaving_atom": 89}, {"atoms": "Si2–O10", "group": "OH", "length_ang": 1.773, "bond_order": 0.56, "charge": -0.9, "hydrogen_bonds_accepted": 1, "angle_from_the_leaving_atom": 176}]}, {"point": "saddle 2", "what": "Between the two ends of its descents, Si2–O5 breaks.", "unstable_mode_per_cm": "198i", "that_mode_mostly_changes": ["Si2–O5"], "free_energy_at_25_C_kJ_per_mol": {"ωB97M-V": 30.6, "PBE0-D3(BJ)": 36.4, "r²SCAN-D4": 27.4, "LC-ωPBE-D3(BJ)": 41.2, "ωB97M-V in C-PCM": 28.3}, "energy_without_thermal_terms_by_ωB97M-V_kJ_per_mol": -61.6, "centre": "Si2", "centre's_charge": 1.88, "centre's_neighbours": [{"atoms": "Si2–O5", "group": "O(Si), which leaves", "length_ang": 2.268, "bond_order": 0.25, "charge": -1.03, "hydrogen_bonds_accepted": 2}, {"atoms": "Si2–O1", "group": "OH", "length_ang": 1.66, "bond_order": 0.71, "charge": -0.9, "hydrogen_bonds_accepted": 1, "angle_from_the_leaving_atom": 83}, {"atoms": "Si2–O3", "group": "OH", "length_ang": 1.659, "bond_order": 0.73, "charge": -0.91, "hydrogen_bonds_accepted": 0, "angle_from_the_leaving_atom": 83}, {"atoms": "Si2–O4", "group": "OH", "length_ang": 1.64, "bond_order": 0.75, "charge": -0.92, "hydrogen_bonds_accepted": 0, "angle_from_the_leaving_atom": 85}, {"atoms": "Si2–O10", "group": "OH", "length_ang": 1.703, "bond_order": 0.62, "charge": -0.9, "hydrogen_bonds_accepted": 1, "angle_from_the_leaving_atom": 178}]}, {"point": "the products' complex", "molecules": "SiH₄O₄ + SiH₃O⁻ + 6 H₂O", "free_energy_at_25_C_kJ_per_mol": {"ωB97M-V": -11.1, "PBE0-D3(BJ)": -19.1, "r²SCAN-D4": -24.0, "LC-ωPBE-D3(BJ)": -4.1, "ωB97M-V in C-PCM": -19.7}, "energy_without_thermal_terms_by_ωB97M-V_kJ_per_mol": -102.5, "centre": "Si2", "centre's_charge": 1.92, "centre's_neighbours": [{"atoms": "Si2–O5", "group": "O(Si), which leaves", "length_ang": 3.522, "bond_order": 0, "charge": -1.03, "hydrogen_bonds_accepted": 3}, {"atoms": "Si2–O1", "group": "OH", "length_ang": 1.64, "bond_order": 0.74, "charge": -0.93, "hydrogen_bonds_accepted": 1}, {"atoms": "Si2–O3", "group": "OH", "length_ang": 1.65, "bond_order": 0.72, "charge": -0.92, "hydrogen_bonds_accepted": 1}, {"atoms": "Si2–O4", "group": "OH", "length_ang": 1.636, "bond_order": 0.76, "charge": -0.94, "hydrogen_bonds_accepted": 0}, {"atoms": "Si2–O7", "group": "OH", "length_ang": 1.628, "bond_order": 0.78, "charge": -0.94, "hydrogen_bonds_accepted": 0}]}], "barrier": {"at_25_C_kJ_per_mol": {"ωB97M-V": 55.9, "PBE0-D3(BJ)": 60.1, "r²SCAN-D4": 56.2, "LC-ωPBE-D3(BJ)": 60.1, "ωB97M-V in C-PCM": 56.1}, "range_over_the_methods_kJ_per_mol": 4.2, "that_range_as_percent_of_ωB97M-V's_barrier": 8, "by_ωB97M-V_it_runs": "from the reactants' complex to saddle 1", "its_parts_by_ωB97M-V_kJ_per_mol": {"energy_in_a_vacuum": 23.9, "the_continuum": 26.3, "zero_point_energy": 0.6, "thermal_enthalpy": -4.1, "minus_T_times_entropy": 9.2}, "the_same_rise_by_the_structures'_B3LYP-D4_kJ_per_mol": 77.0}, "rates": [{"celsius": 25, "barrier_by_ωB97M-V_kJ_per_mol": 55.9, "log10_of_the_rate_per_second_with_1_mol_per_L_of_etchant": {"ωB97M-V": 3.0, "PBE0-D3(BJ)": 2.3, "r²SCAN-D4": 3.0, "LC-ωPBE-D3(BJ)": 2.3, "ωB97M-V in C-PCM": 3.0}, "log10_of_the_dilute_rate_constant_from_the_separate_reactants_by_ωB97M-V_L_per_mol_s": 5.3}, {"celsius": 80, "barrier_by_ωB97M-V_kJ_per_mol": 57.3, "log10_of_the_rate_per_second_with_1_mol_per_L_of_etchant": {"ωB97M-V": 4.4, "PBE0-D3(BJ)": 3.8, "r²SCAN-D4": 4.4, "LC-ωPBE-D3(BJ)": 3.0, "ωB97M-V in C-PCM": 4.4}}], "net_reaction": {"about": "That bond's reaction with the neutral reagent, between separate molecules in the continuum with no explicit water, each at 1 mol/L but for water, which is pure. Against eight measured equilibria, ωB97M-V's net reactions are 28 kJ/mol (109%) too favourable for the four in which HF replaces a borate's OH, and 6 (47%) off on average for the rest.", "smiles": "O + O[Si](O)(O)O[SiH3] >> O[SiH3] + O[Si](O)(O)O", "free_energy_at_25_C_kJ_per_mol": {"ωB97M-V": 4.7, "PBE0-D3(BJ)": 5.0, "r²SCAN-D4": 3.9, "LC-ωPBE-D3(BJ)": 6.6, "CCSD(T)": 7.1, "ωB97M-V in C-PCM": 5.4}, "energy_without_thermal_terms_by_ωB97M-V_kJ_per_mol": 17.2}, "other_saddles_or_held_points": {"about": "These are the structures' own B3LYP-D4 energies, with no thermal terms, above the reactants' complex. None is on the paths above.", "list": [{"between": ["the reactants' complex", "an adduct"], "is_a_saddle": true, "energy_kJ_per_mol": 93.8, "changing_bonds_ang": ["Si–O 2.31", "O–H 1.03", "O–H 1.50"]}, {"between": ["intermediate 1", "an adduct"], "is_a_saddle": true, "energy_kJ_per_mol": 102.2, "changing_bonds_ang": ["O–H 1.22", "O–H 1.06", "O–H 1.44", "O–H 1.21"]}]}, "starts_in_the_search": 9755, "series": ["Si–OSiH₃, with OH or F on the centre, in which what changes is the number of F groups on the centre", "Si–OSiH₃, with OH or OSiH₃ on the centre, in which what changes is the number of OSiH₃ groups on the centre", "Si(OH)₂–OSiH₃, with OH or O⁻ on the centre, in which what changes is the number of O⁻ groups on the centre", "Si(OH)₃ bound to another Si through O, in which what changes is the group that leaves", "Si–OSiH₃, with OH or CH₃ on the centre, in which what changes is the number of CH₃ groups on the centre", "Si–OSiH₃, with OH or H on the centre, in which what changes is the number of H groups on the centre", "Si–OSiH₃, with OH or NH₂ on the centre, in which what changes is the number of NH₂ groups on the centre", "Si(OH)₃ bound to SiH₃ through a bridge, in which what changes is the bridge", "Si(OH)₃–OSiH₃ with each etchant"], "structures_ang": {"the separate cluster": ["O -1.291 1.929 0.038", "Si -0.788 0.436 0.470", "O 0.247 0.451 1.739", "O -2.203 -0.311 0.795", "O 0.019 -0.307 -0.720", "Si 1.414 -0.958 -1.309", "H -0.630 2.605 -0.171", "H -0.037 0.858 2.571", "H -2.192 -1.245 1.052", "H 2.207 0.100 -1.977", "H 2.203 -1.549 -0.201", "H 1.050 -2.008 -2.287"], "the reactants' complex": ["O 1.084 -0.372 1.684", "Si 1.250 -0.506 0.038", "O -0.118 -0.232 -0.735", "O 2.484 0.473 -0.461", "O 1.820 -2.029 -0.190", "Si 1.377 -3.559 -0.588", "O -0.743 2.249 -1.291", "O -2.355 -0.704 0.546", "O 1.525 3.051 -0.051", "O -0.520 -1.438 -3.076", "O -2.314 2.050 1.022", "O -0.961 -2.112 2.544", "O 0.183 2.128 2.271", "H 0.698 2.604 1.585", "H -0.976 2.349 -2.226", "H 2.299 1.436 -0.370", "H 1.851 -3.876 -1.958", "H -0.096 -3.718 -0.530", "H 2.009 -4.498 0.370", "H -1.903 2.279 0.160", "H -3.004 -1.070 -0.072", "H -1.507 -0.571 0.011", "H 1.930 3.897 -0.292", "H 0.717 2.955 -0.616", "H -0.346 -0.982 -2.203", "H 0.344 -1.475 -3.509", "H -0.737 2.118 1.910", "H -2.470 1.081 0.935", "H -0.164 -1.567 2.367", "H -1.601 -1.751 1.893", "H 0.748 0.513 1.988", "H -0.505 1.275 -1.157"], "saddle 1": ["O 1.973 -0.620 -2.693", "Si 0.956 -0.811 -1.406", "O -0.678 -0.918 -1.695", "O 1.455 -0.186 0.033", "O 1.244 -2.424 -1.097", "Si 0.440 -3.797 -0.719", "O 0.403 1.448 -1.857", "O -2.548 -0.435 0.426", "O 1.735 2.533 0.078", "O -1.232 0.256 2.765", "O -1.802 2.167 -0.559", "O 1.079 -1.271 2.494", "O -0.560 2.783 1.741", "H -0.902 3.593 2.147", "H -0.996 -0.050 -1.995", "H 1.586 0.791 0.123", "H -0.466 -4.216 -1.819", "H -0.367 -3.619 0.516", "H 1.439 -4.868 -0.488", "H -0.985 1.919 -1.095", "H -1.873 -0.795 -0.182", "H -2.069 -0.255 1.272", "H 1.036 2.768 0.723", "H 1.229 2.297 -0.765", "H -0.407 -0.282 2.739", "H -0.956 1.165 2.507", "H -1.090 2.651 0.905", "H -2.182 1.307 -0.279", "H 0.835 -2.204 2.399", "H 1.256 -0.955 1.574", "H 2.022 0.293 -3.011", "H 0.425 1.734 -2.782"], "intermediate 1": ["O 2.250 0.948 1.862", "Si 1.015 0.630 0.754", "O 1.134 -0.789 -0.157", "O -0.288 1.711 0.619", "O 0.109 -0.231 2.036", "Si 0.530 -0.810 3.500", "O -2.178 -1.373 0.970", "O -1.799 2.294 -1.583", "O 0.139 -0.910 -2.691", "O 1.792 1.542 -0.552", "O 0.603 1.862 -2.944", "O -2.408 -0.442 -1.636", "O -0.123 -3.193 0.677", "H 2.959 1.499 1.504", "H 0.759 -1.598 0.251", "H -0.952 1.531 1.299", "H -0.601 -1.634 4.007", "H 1.737 -1.679 3.451", "H 0.780 0.268 4.494", "H -2.271 -1.008 0.057", "H -1.280 2.149 -0.755", "H -1.093 2.274 -2.264", "H 0.553 -0.896 -1.791", "H 0.299 0.002 -3.014", "H -1.441 -0.862 1.378", "H 2.613 1.125 -0.847", "H 1.066 1.801 -2.059", "H 1.177 2.396 -3.511", "H -2.332 0.540 -1.622", "H -1.559 -0.715 -2.057", "H -0.217 -3.740 -0.118", "H -0.971 -2.690 0.744"], "saddle 2": ["O 1.012 -1.137 -1.040", "Si 1.580 0.143 -0.150", "O 2.919 -0.172 0.778", "O 0.618 1.424 0.200", "O 0.481 -0.890 1.544", "Si 0.392 -0.426 3.095", "O -2.065 -1.244 0.588", "O -2.088 1.457 0.716", "O 0.701 -3.358 0.675", "O 2.379 0.970 -1.407", "O 0.655 2.385 -2.987", "O -1.545 -0.964 -2.173", "O -1.918 1.797 -2.107", "H 0.829 -1.968 -0.553", "H 2.748 -0.737 1.545", "H -0.279 1.315 0.578", "H -0.449 -1.367 3.892", "H 1.739 -0.390 3.745", "H -0.197 0.934 3.267", "H -1.981 -1.247 -0.392", "H -2.255 0.480 0.762", "H -2.511 1.845 1.496", "H -0.187 -3.745 0.642", "H 0.592 -2.505 1.187", "H -1.128 -1.180 0.911", "H 3.044 0.456 -1.885", "H 1.310 1.895 -2.427", "H 0.898 3.318 -2.894", "H -1.729 0.004 -2.221", "H -0.601 -1.010 -1.908", "H -1.000 2.065 -2.347", "H -1.967 1.850 -1.130"], "the products' complex": ["O 0.861 -0.660 0.801", "Si 0.000 0.245 1.865", "O -1.040 1.216 1.030", "O 0.985 1.129 2.827", "O 2.159 0.761 -0.870", "Si 3.238 0.181 -1.922", "O -0.848 -0.718 2.867", "O -0.282 1.625 -1.487", "O -2.559 -2.261 1.420", "O -1.908 -0.591 -2.096", "O -0.581 -2.514 -0.553", "O -3.416 0.092 0.206", "O 2.717 2.369 1.145", "H 1.415 -0.141 0.106", "H -0.766 1.455 0.094", "H 1.655 1.661 2.321", "H 4.569 0.852 -1.800", "H 2.802 0.360 -3.341", "H 3.482 -1.283 -1.738", "H -1.504 -1.325 2.429", "H 0.659 1.310 -1.370", "H -0.780 0.848 -1.831", "H -1.923 -2.533 0.722", "H -3.046 -1.512 1.010", "H -1.419 -1.333 -1.676", "H -2.566 -0.339 -1.414", "H 0.043 -1.907 -0.079", "H -0.059 -3.284 -0.826", "H -2.662 0.601 0.588", "H -4.208 0.632 0.345", "H 2.554 1.805 0.326", "H 2.430 3.261 0.901"]}, "run_times": ["search by a learned potential (OrbMol-v2) plus a model of solvation (32 atoms): 1,057 s on 32 vCPUs (Intel Xeon).", "convergence of saddles, with the descents to their ends, by B3LYP-D4 in C-PCM water, in PySCF, 4 runs (32 atoms): 743 to 1,129 s each on 16 vCPUs (AMD EPYC, Intel Xeon).", "relaxation of the lowest candidates by B3LYP-D4 in C-PCM water, in PySCF, 3 runs (32 atoms): 458 to 641 s each on 16 vCPUs (AMD EPYC, Intel Xeon).", "vibrations by B3LYP-D4 in C-PCM water, in PySCF, 5 runs (32 atoms): 768 to 955 s each on 32 vCPUs (AMD EPYC, Intel Xeon).", "def2-TZVPD single points in PySCF, in four functionals in SMD water, and in ωB97M-V also in C-PCM and a vacuum, 7 runs (32 atoms): 714 to 1,123 s each on 8 vCPUs (AMD EPYC, Intel Xeon).", "search by a learned potential (OrbMol-v2) plus a model of solvation, 2 runs (12 to 20 atoms): 74 to 803 s each on 16 vCPUs (AMD EPYC).", "relaxation of the lowest candidates by B3LYP-D4 in C-PCM water, in PySCF, 5 runs (3 to 20 atoms): 17 to 267 s each on 4 vCPUs (AMD EPYC).", "vibrations by B3LYP-D4 in C-PCM water, in PySCF, 4 runs (3 to 12 atoms): 7 to 177 s each on 4 vCPUs (AMD EPYC).", "vibrations by B3LYP-D4 in C-PCM water, in PySCF (20 atoms): 323 s on 16 vCPUs (AMD EPYC).", "search by a learned potential (OrbMol-v2) plus a model of solvation, 3 runs (3 to 9 atoms): 10 to 208 s each on 4 vCPUs (AMD EPYC).", "def2-TZVPD single points in PySCF, in four functionals in SMD water, and in ωB97M-V also in C-PCM and a vacuum, 5 runs (3 to 20 atoms): 18 to 290 s each on 4 vCPUs (AMD EPYC, Intel Xeon)."]}